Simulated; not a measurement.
{"formula": "HgBeTe2", "space_group": "Pna2_1", "property": "second-order optical susceptibility", "method": {"name": "r²SCAN perturbation theory to third order, for the electrons at low frequency with the ions held, on the structure from r²SCAN+rVV10", "program": "The DFT code, with our own scripts for the figures over directions", "known_error": "In our tests on CdTe, ZnGeP₂, GaAs and ZnO, whose gaps in r²SCAN are under 1.5 eV, the largest entries were 1.2, 1.2, 1.35 and 3.2 times those measured with infrared light (ZnO's by Zu et al., arXiv:2304.14532), and a smaller entry was far rougher."}, "notes": ["The response has local fields but no excitons, and keeps r²SCAN's own gap, which is about 1.5 eV on its k-mesh, though a mesh can miss the band edges.", "d is half of χ⁽²⁾, in Voigt's notation with x, y and z along a, b and c. Symmetry, and Kleinman's at low frequency, gives the entries that aren't listed, and all change sign in the inverted crystal.", "A powder's d is Kurtz and Perry's root mean square over orientations, which ignores phase matching. The largest d is a size, without its sign.", "The tests that give the known error had no compound of Hg.", "The values leave out spin–orbit coupling.", "The remaining notes are on the crystal's structure and ground state.", "The gap in r²SCAN+rVV10 is typically 20 to 30% too narrow, by our tests.", "With spin–orbit coupling a gap in r²SCAN+rVV10 is usually too narrow, so it needn't be nearer the real one than the gap without."], "values": {"powder_d_pm_per_V": 56.7, "largest_d_with_pump_and_harmonic_polarised_alike_pm_per_V": 120, "light_polarised_for_that_d": "along c", "d_pm_per_V": {"d33": -120, "d32": 51.9, "d31": 36.9}, "refractive_indices_for_light_polarised": {"along a": 2.941, "along b": 3.084, "along c": 3.068}, "miller_ratio_pm_per_V": 0.103}, "structure": {"cell": {"a": 7.326, "b": 8.576, "c": 7.052}, "sites": [["Hg", "4a", 0.0863, 0.1244, 0], ["Be", "4a", 0.0735, 0.6259, 0.0058], ["Te", "4a", 0.0599, 0.6013, 0.6588], ["Te", "4a", 0.1067, 0.1481, 0.6034]], "relaxed_in": "r²SCAN+rVV10", "starting_structure": "a calculated one from the Alexandria database"}, "ground_state": {"method": "r²SCAN+rVV10", "program": "dft", "energy_above_hull_meV_per_atom": 14, "magnetic_order": "none"}, "notes_on_the_results": {"notes": ["Miller's ratio is the powder's d over the cube of the mean linear susceptibility. The run bounds its own numerical error at 0.02 pm/V in an entry of d."]}, "run_times": {"this_property": ["r²SCAN DFPT Raman tensors and χ⁽²⁾ with their ground state (16 atoms, 48 k-points, 180-point k-mesh for the density and further k-points of its own for the field's response): 38 min on 16 vCPUs (Intel Xeon)."]}}